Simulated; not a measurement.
{"formula": "La2Ag3Al5", "space_group": "Ibam", "property": "electric field gradients and quadrupole couplings", "method": {"name": "r²SCAN", "program": "dft", "known_error": "In our tests on 74 crystals, 83 quadrupole couplings of various elements lay typically 10% from the measured ones, and within 25% four times in five, though small ones can be far off."}, "notes": ["The gradients are for atoms at rest. Vzz is the tensor's principal value of largest size. A coupling is the size of eQVzz/h, for the isotope's tabulated quadrupole moment Q (Stone, IAEA, INDC(NDS)-0833, 2021). A site's number counts its element's sites in the structure's order."], "caution": "Some of these results are doubtful; see the notes after them.", "values": {"sites": {"La": {"Vzz_1e21_V_per_m2": 5.98, "asymmetry": 0.05, "isotope": "139La", "quadrupole_coupling_size_MHz": 29.8, "highest_NQR_line_MHz": 6.39}, "Ag1": {"Vzz_1e21_V_per_m2": -3.56, "asymmetry": 0.16}, "Ag2": {"Vzz_1e21_V_per_m2": -1.29, "asymmetry": 0.93}, "Al1": {"Vzz_1e21_V_per_m2": -1.03, "asymmetry": 0.06, "Vzz_axis": "along a", "isotope": "27Al", "quadrupole_coupling_size_MHz": 3.64, "highest_NQR_line_MHz": 1.09}, "Al2": {"Vzz_1e21_V_per_m2": -1.76, "asymmetry": 0.06, "Vzz_axis": "along a", "isotope": "27Al", "quadrupole_coupling_size_MHz": 6.24, "highest_NQR_line_MHz": 1.87}, "Al3": {"Vzz_1e21_V_per_m2": -0.3, "asymmetry": 0.53, "Vzz_axis": "at 56° to its shortest bond (to Ag)", "isotope": "27Al", "quadrupole_coupling_size_MHz": 1.07, "highest_NQR_line_MHz": 0.305}}}, "structure": {"cell": {"a": 10.88, "b": 12.514, "c": 6.23}, "sites": [["La", "8j", 0.241, 0.3712, 0], ["Ag", "4a", 0, 0, 0.25], ["Ag", "8j", 0.123, 0.6291, 0], ["Al", "4b", 0.5, 0, 0.25], ["Al", "8g", 0, 0.2398, 0.25], ["Al", "8j", 0.1422, 0.1169, 0]], "relaxed_in": "r²SCAN", "starting_structure": "a calculated one from the Alexandria database"}, "ground_state": {"method": "r²SCAN", "program": "dft", "energy_above_hull_meV_per_atom": 5, "magnetic_order": "none"}, "notes_on_the_results": {"notes": ["At Al3, a coarser mesh of k-points changes the gradient by 6%.", "By Löwdin's projections, Al1's p orbital along the axis of Vzz holds 0.89 electrons, and the two across it 0.78 each on average; Al2's p orbital along the axis of Vzz holds 0.87 electrons, and the two across it 0.75 each on average; Al3's p orbital along the axis of Vzz holds 0.87 electrons, and the two across it 0.80 each on average. These counts move charge from anions to cations, so they compare only between sites with like neighbours, and to about 0.03 electron. In our tests an imbalance of under 0.2 electron followed the gradient poorly.", "At La, Ag1 and Ag2, a coarser mesh of k-points may change the gradient by up to a quarter, or by 0.04 × 10²¹ V/m² where it is small.", "Where the asymmetry is near 1, Vzz's sign and axis say little."]}, "run_times": {"this_property": ["r²SCAN single point with electric field gradients, 2 runs (20 atoms): 14 s (256 k-points) and 20 s (500 k-points) on 16 vCPUs (AMD EPYC).", "r²SCAN single point (20 atoms, 256 k-points): 21 s on 16 vCPUs (AMD EPYC).", "Together these used 15 vCPU-minutes."]}}